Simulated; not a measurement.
{"formula": "C6H6ClO2PSn", "space_group": "P-1", "property": "orbital make-up of the electronic states", "method": {"name": "r²SCAN+rVV10, with Löwdin's projections of the states", "program": "our DFT code", "known_error": "In our tests on 61 crystals, our DFT code and VASP agreed within 0.05 eV on a centre and 1 point on a share nine times in ten, but another choice of orbitals often changes a share by 10 to 60% of itself, and typically moves a centre by 0.1 eV, or by 0.3 for an early metal's d and 0.7 for a metal's p."}, "notes": ["Our DFT code projects the states on free atoms' orbitals, made orthogonal by Löwdin's method, and our own script averages over energy, so counts and shares are approximate.", "A shell's centre is the mean energy of the middle 80% of its filled states, over all its element's atoms, and its marks are the means around their 10% and 90% points. Its count includes its share of the bonds, so a formally empty shell has one too.", "What a shell has below the lowest energy that is counted, as in the 2s bands of N, O and F, is left out, so its count can be short.", "Energies are from the valence-band top, and states are counted down to −12 eV, or −17 for Sn 5s. A shell may have gaps between its marks, so its centre is a mean and needn't be a level. Weight in a distant band can pull a mark far out, and the centre too.", "The shares of the highest filled and the lowest empty state are means over any states that are degenerate with them. Those within 0.3 eV can differ, since a flatter band nearby can outweigh that state.", "The rest of the states lies in shells that aren't named, such as most elements' outer s, or in no orbital, as between the atoms.", "These states are calculated without spin–orbit coupling, which would split Sn 5p.", "The remaining notes are on the crystal's structure and ground state.", "The gap in r²SCAN+rVV10 is typically 20 to 30% too narrow, by our tests."], "values": {"filled_shells": {"Sn 5s": {"electrons_per_atom": 1.7, "centre_eV": -3.29, "lower_mark_eV": -8.1, "upper_mark_eV": -0.1}, "Sn 5p": {"electrons_per_atom": 1.1, "centre_eV": -2.53, "lower_mark_eV": -6.1, "upper_mark_eV": -0.1}, "H 1s": {"electrons_per_atom": 0.8, "centre_eV": -5.26, "lower_mark_eV": -9.4, "upper_mark_eV": -2.1}, "C 2p": {"electrons_per_atom": 2.9, "centre_eV": -4.23, "lower_mark_eV": -9.1, "upper_mark_eV": -0.8}, "P 3p": {"electrons_per_atom": 1.7, "centre_eV": -5.75, "lower_mark_eV": -8.3, "upper_mark_eV": -2.8}, "O 2p": {"electrons_per_atom": 5.0, "centre_eV": -3.39, "lower_mark_eV": -7.2, "upper_mark_eV": -1.4}, "Cl 3p": {"electrons_per_atom": 5.5, "centre_eV": -1.85, "lower_mark_eV": -3.8, "upper_mark_eV": -0.7}}, "shares_within_0.3_eV_of_the_valence_band_top_percent": {"Sn 5s": 33, "Cl 3p": 25, "Sn 5p": 17, "O 2p": 11, "C 2p": 9, "P 3p": 1, "the rest": 3}, "shares_within_0.3_eV_of_the_conduction_band_bottom_percent": {"C 2p": 76, "Sn 5p": 6, "P 3p": 5, "H 1s": 2, "O 2p": 2, "Cl 3p": 1, "the rest": 9}, "shares_of_the_highest_filled_state_percent": {"Sn 5s": 31, "Cl 3p": 23, "Sn 5p": 19, "O 2p": 12, "C 2p": 11, "H 1s": 1, "the rest": 3}, "shares_of_the_lowest_empty_state_percent": {"C 2p": 76, "Sn 5p": 7, "P 3p": 5, "H 1s": 2, "O 2p": 1, "Cl 3p": 1, "the rest": 7}}, "structure": {"cell": {"a": 5.451, "b": 8.597, "c": 9.201, "alpha": 102.98, "beta": 95.19, "gamma": 99.39}, "sites": [["Sn", "2i", 0.2194, 0.3175, 0.078], ["H", "2i", 0.1009, 0.6379, 0.5839], ["H", "2i", 0.0899, -0.0146, 0.3751], ["H", "2i", 0.2019, 0.237, 0.5821], ["H", "2i", 0.2085, 0.8927, 0.7873], ["H", "2i", 0.3285, 0.7182, 0.1994], ["H", "2i", 0.398, 0.5753, 0.3992], ["C", "2i", 0.2683, 0.0671, 0.3855], ["C", "2i", 0.2767, 0.7211, 0.5916], ["C", "2i", 0.3356, 0.8632, 0.7056], ["C", "2i", 0.3296, 0.208, 0.5006], ["C", "2i", 0.4361, 0.0311, 0.2823], ["C", "2i", 0.4434, 0.686, 0.4884], ["P", "2i", 0.3542, 0.851, 0.1326], ["O", "2i", 0.0989, 0.8519, 0.0512], ["O", "2i", 0.4289, 0.1552, 0.9597], ["Cl", "2i", 0.2219, 0.4619, 0.8646]], "relaxed_in": "r²SCAN+rVV10", "starting_structure": "a measured one from the Crystallography Open Database"}, "ground_state": {"method": "r²SCAN+rVV10", "program": "our DFT code", "energy_above_hull_meV_per_atom": 126, "magnetic_order": "none"}, "notes_on_the_results": {"notes": ["The remaining notes are on the crystal's structure and ground state.", "Its volume ends 5% smaller than in the measured structure from which it began. The calculation leaves out thermal and zero-point expansion."]}, "run_times": {"this_property": ["Our DFT code, r²SCAN+rVV10 single point with density of states (34 atoms, 45 k-points, 539-point k-mesh for the density of states): 93 s on 16 vCPUs (AMD EPYC)."]}}